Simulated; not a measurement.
{"formula": "Y2MnAg", "space_group": "P4/mmm", "property": "electric field gradients and quadrupole couplings", "method": {"name": "r²SCAN", "program": "dft", "known_error": "In our tests on 74 crystals, none a known magnet or with a U, 83 quadrupole couplings lay typically 10% from the measured ones, but small ones can be far off, and in four salts with nearly degenerate d orbitals Fe's Mössbauer splittings were mostly 1.6 to 3 times too large."}, "notes": ["The gradients are for atoms at rest. Vzz is the tensor's principal value of largest size. A coupling is the size of eQVzz/h, for the isotope's tabulated quadrupole moment Q (Stone, IAEA, INDC(NDS)-0833, 2021).", "The gradients are those of the magnetic state, whose order, uneven filling of the orbitals or slight distortion can give a site a gradient or an asymmetry that the structure's symmetry forbids. Where it makes a site's atoms differ, the largest is given. An NQR line leaves out the hyperfine field of that order, which would split it.", "The remaining notes are on the crystal's structure and ground state.", "r²SCAN can give a metal moments that are too large, or that the real one lacks, and can choose the wrong order."], "caution": "Some of these results are doubtful; see the notes after them.", "structure": {"cell": {"a": 3.627, "c": 7.238}, "sites": [["Y", "2g", 0, 0, 0.2464], ["Mn", "1c", 0.5, 0.5, 0], ["Ag", "1d", 0.5, 0.5, 0.5]], "relaxed_in": "r²SCAN", "starting_structure": "a calculated one from the Alexandria database"}, "values": {"sites": {"Y": {"Vzz_1e21_V_per_m2": -0.26, "asymmetry": 0.0}, "Mn": {"Vzz_1e21_V_per_m2": 1.78, "asymmetry": 0.0, "Vzz_axis": "along c", "isotope": "55Mn", "quadrupole_coupling_size_MHz": 14.2, "highest_NQR_line_MHz": 4.26}, "Ag": {"Vzz_1e21_V_per_m2": -5.73, "asymmetry": 0.0}}}, "ground_state": {"method": "r²SCAN", "program": "dft", "energy_above_hull_meV_per_atom": 41, "magnetic_order": "ferromagnetic"}, "notes_on_the_results": {"notes": ["By Löwdin's projections, Mn's d orbitals hold 5.44 electrons, and dxy + dx²−y² − (dxz + dyz)/2 − dz² is +0.04, with z along the axis of Vzz. These counts move charge from anions to cations, so they compare only between sites with like neighbours, and to about 0.03 electron. A positive imbalance makes Vzz more positive, but uneven p orbitals, which aren't counted, often outweigh it.", "At Y and Ag, a coarser mesh of k-points may change the gradient by up to a quarter, or by 0.04 × 10²¹ V/m² where it is small."]}, "run_times": {"this_property": ["r²SCAN single point with electric field gradients, 2 runs (4 atoms, spin-polarised): 32 s (4,096 k-points) and 80 s (10,580 k-points) on 16 vCPUs (Intel Xeon).", "r²SCAN single point (4 atoms, 2,592 k-points, spin-polarised): 1.8 min on 4 vCPUs (Intel Xeon).", "Together these used 37 vCPU-minutes."]}}